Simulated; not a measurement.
{"formula": "Sr3Pa2PuAs6", "space_group": "C2/m", "property": "Bader charges", "method": {"name": "r²SCAN+rVV10, with Bader's analysis of the density", "program": "our DFT code", "known_error": "In our tests on over 100 crystals, our DFT code's and VASP's mean charges of an element differed by 0.01 e in the median, and by about 0.3 e at most, in perchlorates, where our DFT code's match a calculation with all the electrons."}, "notes": ["A Bader charge is not an oxidation state: in a salt it's usually smaller, and in an alloy it also counts how the atoms share the space.", "Our own script averages the atoms' charges, and gives any maximum of the density on a bond between two like atoms of a non-metal or metalloid to those atoms.", "Electrons between the atoms, as in an electride, count as an atom's unless the density has a maximum there.", "The values leave out spin–orbit coupling.", "The remaining notes are on the crystal's structure and ground state.", "Few compounds of Pa have been made, so a missing competing phase is likelier than usual.", "A partly filled 5f shell has several states in r²SCAN, and a calculation can end in one that is up to 0.1 eV per atom above the lowest, with another gap and another ranking of the magnetic orders. In our tests, r²SCAN's volumes for metals with moments on uranium, plutonium or americium ran from 6% too small to 15% too large.", "r²SCAN+rVV10 can give a metal moments that are too large, or that the real one lacks, and can choose the wrong order."], "caution": "The crystal's structure or ground state is in some doubt; see the notes after the results.", "values": {"mean_charges_e": {"Sr": 1.42, "Pa": 1.91, "Pu": 1.55, "As": -1.6}, "mean_basin_volumes_Å3": {"Sr": 19.7, "Pa": 21.9, "Pu": 22.4, "As": 34.7}}, "structure": {"cell": {"a": 7.372, "b": 12.774, "c": 7.499, "beta": 109.15}, "sites": [["Sr", "2a", 0, 0, 0], ["Sr", "4g", 0, 0.3355, 0], ["Pa", "4h", 0, 0.167, 0.5], ["Pu", "2d", 0, 0.5, 0.5], ["As", "4i", 0.2301, 0, 0.7205], ["As", "8j", 0.2449, 0.3285, 0.7204]], "relaxed_in": "r²SCAN+rVV10", "starting_structure": "a calculated one from the Alexandria database"}, "ground_state": {"method": "r²SCAN+rVV10", "program": "our DFT code", "energy_above_hull_meV_per_atom": 11, "magnetic_order": "ferromagnetic"}, "notes_on_the_results": {"notes": ["The remaining notes are on the crystal's structure and ground state.", "The ground state's moments on protactinium and plutonium are the spins alone, without the orbital moments that spin–orbit coupling brings. The real moments on protactinium and plutonium, and their order, may be quite different, and in many such metals they vanish.", "The ground state's Fermi level lies about 0.3 eV above a gap of about 0.3 eV, with 1 electron between them for every 12 atoms. DFT can miss strong correlation in the 5f bands of protactinium and plutonium, so the real states at the Fermi level may be quite different.", "Spin–orbit coupling takes the ground state's density of states at the Fermi level from 0.59 to 0.74 per eV per atom."]}, "run_times": {"this_property": ["Our DFT code, r²SCAN+rVV10 single point with Bader charges (12 atoms, 288 k-points, spin-polarised): 3.3 min on 16 vCPUs (Intel Xeon)."]}}